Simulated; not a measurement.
{"formula": "Ca5SeS4", "space_group": "C2/m", "property": "refractive index and optical absorption", "method": {"name": "r²SCAN by independent particles, moved to HSE06's gap, without excitons, local fields, phonons or spin–orbit coupling", "program": "dft", "known_error": "In our tests on 54 crystals with direct gaps over 1.2 eV, it missed the refractive index measured below the gap by 3% on average, while Abbe numbers were about a quarter too high, and absorption near the edge was often only half the measured."}, "notes": ["The onsets share the error of HSE06's gap. In our tests on 150 semiconductors to which it gave 1 to 4 eV, HSE06 missed the measured gap by 0.3 eV on average, and was up to about 1 eV too narrow in ionic ones.", "Coordinates of k are in the reciprocal axes of the conventional cell.", "The remaining notes are on the crystal's structure and ground state.", "The gap in r²SCAN is typically 20 to 30% too narrow, by our tests."], "values": {"refractive_index_at_long_wavelengths": 2.15, "electronic_permittivity": 4.64, "refractive_index_at_589_nm": 2.24, "birefringence_at_long_wavelengths": 0.001, "birefringence_at_589_nm": 0.001, "abbe_number": 19, "onset_of_direct_absorption_at_1_per_μm_eV": 4.1, "onset_above_band_gap_eV": 0.87, "onset_of_direct_absorption_at_10_per_μm_eV": 4.24, "direct_absorption_at_589_nm_per_μm": 0, "efficiency_of_an_ideal_solar_cell_0.5_μm_thick_by_direct_absorption_percent": 0.1}, "structure": {"cell": {"a": 13.471, "b": 4.06, "c": 9.952, "beta": 119.5}, "sites": [["Ca", "2a", 0, 0, 0], ["Ca", "4i", 0.2022, 0, 0.805], ["Ca", "4i", 0.3968, 0, 0.6038], ["Se", "2c", 0, 0, 0.5], ["S", "4i", 0.2004, 0, 0.298], ["S", "4i", 0.4006, 0, 0.0993]], "relaxed_in": "r²SCAN", "starting_structure": "a calculated one from the Alexandria database"}, "ground_state": {"method": "r²SCAN", "program": "dft", "energy_above_hull_meV_per_atom": 6, "magnetic_order": "none"}, "notes_on_the_results": {"notes": ["Every transition is moved up by 0.58 eV, which makes the least direct gap 3.70 eV, as in HSE06. The band gap in HSE06 is 3.23 eV, and without phonons nothing is absorbed between the two.", "The transition across r²SCAN's least direct gap, at the zone-boundary point k = (1, 0, 0), is weak: its Kane energy 2|p|²/m is 0.36 eV, as a mean over polarisations. The first transition at that point whose mean Kane energy is 1 eV or more lies 0.49 eV higher.", "Direct absorption that is under 1 per μm, but can still matter in a thick piece, begins at the least direct gap of 3.70 eV.", "Some polarisation reaches 1 per μm at 3.74 eV, and at 4.13 eV all of them do, a spread of 0.40 eV. The first polarisation lies along b and the last at 42° from c, 90° apart.", "Up to 11 eV, the mean ε₂, smoothed, has a peak of 7.4 at 7.2 eV."]}, "run_times": {"this_property": ["HSE06 single point with band energies (10 atoms, 54 k-points, bands at 3 k-points): 35 s on 16 vCPUs (AMD EPYC).", "r²SCAN single point with independent-particle optics, 2 runs (10 atoms, 81 k-points): 16 s (1 k-point for the optics, 46 empty bands) and 11 min (70 empty bands) on 4 vCPUs (AMD EPYC).", "Together these used 56 vCPU-minutes."]}}